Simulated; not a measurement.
{"material": "amorphous Si₀.₈Ge₀.₂O₁.₇₁N₀.₁₉ on 4H-SiC", "family": "amorphous insulators on GaN and silicon carbide", "design": {"channel": "4H-SiC", "host": "Si", "guest": "Ge", "share": 0.2, "nitrogen": 0.1}, "what": "one periodic stack of amorphous Si₀.₈Ge₀.₂O₁.₇₁N₀.₁₉ and 4H-SiC(0001), with two interfaces", "formula": "C120Ge7H24N8O70Si148", "method": "Quenched from the melt with the learned potential PET-MAD, and partly relaxed in r²SCAN with the channel's inner planes held. The barriers use this stack's line-up, HSE06 edges for the channel, and dielectric-dependent PBE0 edges for the vibrating glass. The channel is two mirrored halves, whose backs are capped with hydrogen and face each other across a gap.", "check_against_measurements": {"summary": "Barriers for holes were compared with 18 photoemission values from three groups, mostly of simple oxides on GaN. A change of insulator within one group's values was 0.63 eV off, against 1.03 eV for predicting no change, but among the metal oxides alone it was hardly better than predicting no change. Barriers for electrons failed the same check (1.6 eV off, no better than no change), and oxynitrides, the interface's own dipole and the other properties are unchecked.", "properties": {"barrier for holes": {"bar": "missed, with an error in a change of 0.63 eV, where 0.5 was allowed and predicting no change gives 1.03", "least_change_taken_as_resolved": "0.65 eV"}}, "failed": {"barrier for electrons": "an error in a change of 1.63 eV, against a bar of 0.50 and 1.60 for predicting no change"}}, "known_limit": "Against 12 measured cases on GaN and SiC, ten of this method's conduction edges were within about 0.8 eV, as often high as low. MgO's was about 3 eV too low, and that of an oxide of Al and Ti 1.5 eV too high. So a change in the barrier for electrons between insulators was no better than predicting none.", "caveats": ["By our own rule, a cell is partly crystallised if its cations' strongest Bragg peak is over half a perfect crystal's. Glassy ones have 0.15 to 0.4 of it, and some lie between.", "The hybrid's gaps of these glasses can miss those of real films by about 2 eV either way. Silica's is 9.9 eV against a measured 8.9 (Afanas'ev and Stesmans, 2000), and MgO's barriers on GaN are 2.3 eV for holes and 0.1 for electrons, against a measured 1.2 and 2.8 (Supardan and colleagues, 2019)."], "against_photoemission": "This very pair wasn't compared. In the check's SiO₂ on 4H-SiC, the insulator's conduction edge over the channel's valence edge is 0.13 eV above one group's measured value, and the barrier for holes is 0.88 eV above one group's measured value. Nitrogen moves the valence edge, and this design may miss by another amount.", "quench_ps": 13.8, "partly_crystallised": false, "strongest_bragg_peak_of_the_cations": 0.243, "barriers_ev": {"electrons": 2.012, "holes": 2.368}, "r2scan_gap_at_one_k_point_ev": 3.094, "largest_force_left_ev_angstrom": 0.116, "structure_from_learned_potential": {"lattice_angstrom": [[9.228, 5.328, 0.0], [-9.228, 5.328, 0.0], [0.0, 0.0, 45.391]], "sites_fractional": [["Si", 0.9905, 0.4893, 0.6056], ["Si", 0.1633, 0.8261, 0.6064], ["Si", 0.9938, 1.0, 0.6061], ["Si", 0.1555, 0.3231, 0.6037], ["Si", 0.3299, 0.6654, 0.6046], ["Si", 0.3396, 0.1676, 0.6066], ["Si", 0.4967, 0.4995, 0.6014], ["Si", 0.6628, 0.8294, 0.6004], ["Si", 0.4954, 0.9945, 0.6017], ["Si", 0.6643, 0.3374, 0.6011], ["Si", 0.8275, 0.6623, 0.6034], ["Si", 0.8192, 0.1597, 0.6028], ["C", 0.1601, 0.6599, 0.5915], ["C", 0.3275, 0.9955, 0.5913], ["C", 0.1668, 0.1614, 0.5919], ["C", 0.3254, 0.4956, 0.5913], ["C", 0.495, 0.8282, 0.5887], ["C", 0.4954, 0.3313, 0.5887], ["C", 0.6641, 0.6635, 0.5875], ["C", 0.8308, 0.9994, 0.5887], ["C", 0.6592, 0.166, 0.5891], ["C", 0.8342, 0.5007, 0.5892], ["C", 0.9976, 0.8326, 0.5928], ["C", 0.9915, 0.327, 0.5898], ["Si", 0.165, 0.6652, 0.5491], ["Si", 0.3316, 0.9993, 0.5489], ["Si", 0.1668, 0.1651, 0.5492], ["Si", 0.3315, 0.4993, 0.5487], ["Si", 0.4987, 0.8321, 0.5476], ["Si", 0.4986, 0.3324, 0.5478], ["Si", 0.6666, 0.666, 0.5472], ["Si", 0.8339, 0.0004, 0.5479], ["Si", 0.6657, 0.1667, 0.5477], ["Si", 0.8343, 0.5008, 0.548], ["Si", 0.9998, 0.8338, 0.5494], ["Si", 0.9985, 0.3326, 0.5484], ["C", 0.1667, 0.5, 0.5345], ["C", 0.3333, 0.8333, 0.5345], ["C", 0.1667, 1.0, 0.5345], ["C", 0.3333, 0.3333, 0.5345], ["C", 0.5, 0.6667, 0.5345], ["C", 0.5, 0.1667, 0.5345], ["C", 0.6667, 0.5, 0.5345], ["C", 0.8333, 0.8333, 0.5345], ["C", 0.6667, 1.0, 0.5345], ["C", 0.8333, 0.3333, 0.5345], ["C", 0.0, 0.6667, 0.5345], ["C", 0.0, 0.1667, 0.5345], ["Si", 0.1667, 0.5, 0.4928], ["Si", 0.3333, 0.8333, 0.4928], ["Si", 0.1667, 1.0, 0.4928], ["Si", 0.3333, 0.3333, 0.4928], ["Si", 0.5, 0.6667, 0.4928], ["Si", 0.5, 0.1667, 0.4928], ["Si", 0.6667, 0.5, 0.4928], ["Si", 0.8333, 0.8333, 0.4928], ["Si", 0.6667, 1.0, 0.4928], ["Si", 0.8333, 0.3333, 0.4928], ["Si", 0.0, 0.6667, 0.4928], ["Si", 0.0, 0.1667, 0.4928], ["C", 0.1667, 0.6667, 0.4789], ["C", 0.3333, 0.0, 0.4789], ["C", 0.1667, 0.1667, 0.4789], ["C", 0.3333, 0.5, 0.4789], ["C", 0.5, 0.8333, 0.4789], ["C", 0.5, 0.3333, 0.4789], ["C", 0.6667, 0.6667, 0.4789], ["C", 0.8333, 0.0, 0.4789], ["C", 0.6667, 0.1667, 0.4789], ["C", 0.8333, 0.5, 0.4789], ["C", 0.0, 0.8333, 0.4789], ["C", 0.0, 0.3333, 0.4789], ["Si", 0.1667, 0.6667, 0.4373], ["Si", 0.3333, 0.0, 0.4373], ["Si", 0.1667, 0.1667, 0.4373], ["Si", 0.3333, 0.5, 0.4373], ["Si", 0.5, 0.8333, 0.4373], ["Si", 0.5, 0.3333, 0.4373], ["Si", 0.6667, 0.6667, 0.4373], ["Si", 0.8333, 0.0, 0.4373], ["Si", 0.6667, 0.1667, 0.4373], ["Si", 0.8333, 0.5, 0.4373], ["Si", 0.0, 0.8333, 0.4373], ["Si", 0.0, 0.3333, 0.4373], ["C", 1.0, 0.5, 0.4236], ["C", 0.1667, 0.8333, 0.4236], ["C", 0.0, 0.0, 0.4236], ["C", 0.1667, 0.3333, 0.4236], ["C", 0.3333, 0.6667, 0.4236], ["C", 0.3333, 0.1667, 0.4236], ["C", 0.5, 0.5, 0.4236], ["C", 0.6667, 0.8333, 0.4236], ["C", 0.5, 1.0, 0.4236], ["C", 0.6667, 0.3333, 0.4236], ["C", 0.8333, 0.6667, 0.4236], ["C", 0.8333, 0.1667, 0.4236], ["Si", 1.0, 0.5, 0.3819], ["Si", 0.1667, 0.8333, 0.3819], ["Si", 0.0, 0.0, 0.3819], ["Si", 0.1667, 0.3333, 0.3819], ["Si", 0.3333, 0.6667, 0.3819], ["Si", 0.3333, 0.1667, 0.3819], ["Si", 0.5, 0.5, 0.3819], ["Si", 0.6667, 0.8333, 0.3819], ["Si", 0.5, 1.0, 0.3819], ["Si", 0.6667, 0.3333, 0.3819], ["Si", 0.8333, 0.6667, 0.3819], ["Si", 0.8333, 0.1667, 0.3819], ["C", 0.1667, 0.6667, 0.368], ["C", 0.3333, 0.0, 0.368], ["C", 0.1667, 0.1667, 0.368], ["C", 0.3333, 0.5, 0.368], ["C", 0.5, 0.8333, 0.368], ["C", 0.5, 0.3333, 0.368], ["C", 0.6667, 0.6667, 0.368], ["C", 0.8333, 0.0, 0.368], ["C", 0.6667, 0.1667, 0.368], ["C", 0.8333, 0.5, 0.368], ["C", 0.0, 0.8333, 0.368], ["C", 0.0, 0.3333, 0.368], ["H", 0.1667, 0.6667, 0.3444], ["H", 0.3333, 0.0, 0.3444], ["H", 0.1667, 0.1667, 0.3444], ["H", 0.3333, 0.5, 0.3444], ["H", 0.5, 0.8333, 0.3444], ["H", 0.5, 0.3333, 0.3444], ["H", 0.6667, 0.6667, 0.3444], ["H", 0.8333, 0.0, 0.3444], ["H", 0.6667, 0.1667, 0.3444], ["H", 0.8333, 0.5, 0.3444], ["H", 0.0, 0.8333, 0.3444], ["H", 0.0, 0.3333, 0.3444], ["Si", 0.0037, 0.499, 0.9991], ["Si", 0.1661, 0.8333, 0.0008], ["Si", 0.0017, 0.0014, 0.0005], ["Si", 0.1723, 0.3368, 0.0025], ["Si", 0.336, 0.6647, 0.9997], ["Si", 0.3373, 0.1695, 0.0], ["Si", 0.5035, 0.5036, 0.0022], ["Si", 0.6647, 0.8406, 0.9992], ["Si", 0.5001, 0.0088, 0.9981], ["Si", 0.6724, 0.3448, 0.9988], ["Si", 0.8357, 0.6733, 0.0011], ["Si", 0.8414, 0.1731, 0.9987], ["C", 0.1691, 0.6663, 0.0128], ["C", 0.3339, 0.0017, 0.0138], ["C", 0.169, 0.1671, 0.0135], ["C", 0.3371, 0.5031, 0.0161], ["C", 0.4986, 0.8389, 0.012], ["C", 0.5037, 0.336, 0.0141], ["C", 0.6683, 0.6732, 0.0142], ["C", 0.8348, 0.0042, 0.0134], ["C", 0.6712, 0.1731, 0.0116], ["C", 0.8393, 0.5063, 0.0131], ["C", 0.0024, 0.8365, 0.0149], ["C", 0.0036, 0.3355, 0.0145], ["Si", 0.1669, 0.6661, 0.0551], ["Si", 0.3336, 0.0002, 0.0554], ["Si", 0.167, 0.1663, 0.0556], ["Si", 0.3339, 0.5008, 0.0565], ["Si", 0.4998, 0.8345, 0.0548], ["Si", 0.5008, 0.3335, 0.0556], ["Si", 0.667, 0.6682, 0.0557], ["Si", 0.8334, 0.0008, 0.0552], ["Si", 0.6675, 0.1678, 0.0545], ["Si", 0.8344, 0.501, 0.0552], ["Si", 0.0004, 0.8339, 0.056], ["Si", 0.0002, 0.3336, 0.0557], ["C", 0.1667, 0.5, 0.0692], ["C", 0.3333, 0.8333, 0.0692], ["C", 0.1667, 1.0, 0.0692], ["C", 0.3333, 0.3333, 0.0692], ["C", 0.5, 0.6667, 0.0692], ["C", 0.5, 0.1667, 0.0692], ["C", 0.6667, 0.5, 0.0692], ["C", 0.8333, 0.8333, 0.0692], ["C", 0.6667, 1.0, 0.0692], ["C", 0.8333, 0.3333, 0.0692], ["C", 0.0, 0.6667, 0.0692], ["C", 0.0, 0.1667, 0.0692], ["Si", 0.1667, 0.5, 0.1109], ["Si", 0.3333, 0.8333, 0.1109], ["Si", 0.1667, 1.0, 0.1109], ["Si", 0.3333, 0.3333, 0.1109], ["Si", 0.5, 0.6667, 0.1109], ["Si", 0.5, 0.1667, 0.1109], ["Si", 0.6667, 0.5, 0.1109], ["Si", 0.8333, 0.8333, 0.1109], ["Si", 0.6667, 1.0, 0.1109], ["Si", 0.8333, 0.3333, 0.1109], ["Si", 0.0, 0.6667, 0.1109], ["Si", 0.0, 0.1667, 0.1109], ["C", 0.1667, 0.6667, 0.1248], ["C", 0.3333, 0.0, 0.1248], ["C", 0.1667, 0.1667, 0.1248], ["C", 0.3333, 0.5, 0.1248], ["C", 0.5, 0.8333, 0.1248], ["C", 0.5, 0.3333, 0.1248], ["C", 0.6667, 0.6667, 0.1248], ["C", 0.8333, 0.0, 0.1248], ["C", 0.6667, 0.1667, 0.1248], ["C", 0.8333, 0.5, 0.1248], ["C", 0.0, 0.8333, 0.1248], ["C", 0.0, 0.3333, 0.1248], ["Si", 0.1667, 0.6667, 0.1664], ["Si", 0.3333, 0.0, 0.1664], ["Si", 0.1667, 0.1667, 0.1664], ["Si", 0.3333, 0.5, 0.1664], ["Si", 0.5, 0.8333, 0.1664], ["Si", 0.5, 0.3333, 0.1664], ["Si", 0.6667, 0.6667, 0.1664], ["Si", 0.8333, 0.0, 0.1664], ["Si", 0.6667, 0.1667, 0.1664], ["Si", 0.8333, 0.5, 0.1664], ["Si", 0.0, 0.8333, 0.1664], ["Si", 0.0, 0.3333, 0.1664], ["C", 1.0, 0.5, 0.1802], ["C", 0.1667, 0.8333, 0.1802], ["C", 0.0, 0.0, 0.1802], ["C", 0.1667, 0.3333, 0.1802], ["C", 0.3333, 0.6667, 0.1802], ["C", 0.3333, 0.1667, 0.1802], ["C", 0.5, 0.5, 0.1802], ["C", 0.6667, 0.8333, 0.1802], ["C", 0.5, 1.0, 0.1802], ["C", 0.6667, 0.3333, 0.1802], ["C", 0.8333, 0.6667, 0.1802], ["C", 0.8333, 0.1667, 0.1802], ["Si", 1.0, 0.5, 0.2219], ["Si", 0.1667, 0.8333, 0.2219], ["Si", 0.0, 0.0, 0.2219], ["Si", 0.1667, 0.3333, 0.2219], ["Si", 0.3333, 0.6667, 0.2219], ["Si", 0.3333, 0.1667, 0.2219], ["Si", 0.5, 0.5, 0.2219], ["Si", 0.6667, 0.8333, 0.2219], ["Si", 0.5, 1.0, 0.2219], ["Si", 0.6667, 0.3333, 0.2219], ["Si", 0.8333, 0.6667, 0.2219], ["Si", 0.8333, 0.1667, 0.2219], ["C", 0.1667, 0.6667, 0.2358], ["C", 0.3333, 0.0, 0.2358], ["C", 0.1667, 0.1667, 0.2358], ["C", 0.3333, 0.5, 0.2358], ["C", 0.5, 0.8333, 0.2358], ["C", 0.5, 0.3333, 0.2358], ["C", 0.6667, 0.6667, 0.2358], ["C", 0.8333, 0.0, 0.2358], ["C", 0.6667, 0.1667, 0.2358], ["C", 0.8333, 0.5, 0.2358], ["C", 0.0, 0.8333, 0.2358], ["C", 0.0, 0.3333, 0.2358], ["H", 0.1667, 0.6667, 0.2594], ["H", 0.3333, 0.0, 0.2594], ["H", 0.1667, 0.1667, 0.2594], ["H", 0.3333, 0.5, 0.2594], ["H", 0.5, 0.8333, 0.2594], ["H", 0.5, 0.3333, 0.2594], ["H", 0.6667, 0.6667, 0.2594], ["H", 0.8333, 0.0, 0.2594], ["H", 0.6667, 0.1667, 0.2594], ["H", 0.8333, 0.5, 0.2594], ["H", 0.0, 0.8333, 0.2594], ["H", 0.0, 0.3333, 0.2594], ["O", 0.1956, 0.3513, 0.9668], ["O", 0.0151, 0.7844, 0.9133], ["Si", 0.9423, 0.3367, 0.9406], ["Ge", 0.2431, 0.7284, 0.6657], ["O", 0.7995, 0.8234, 0.8111], ["N", 0.3078, 0.9736, 0.7493], ["Si", 0.5254, 0.7893, 0.7559], ["O", 0.9089, 0.4992, 0.7623], ["Si", 0.1735, 0.6493, 0.8861], ["Si", 0.9627, 0.1664, 0.6549], ["Ge", 0.6442, 0.8627, 0.9219], ["O", 0.244, 0.7915, 0.8652], ["Si", 0.6049, 0.384, 0.7823], ["O", 0.1382, 0.5664, 0.6851], ["O", 0.8169, 0.3347, 0.9205], ["N", 0.6847, 0.8551, 0.9614], ["O", 0.8333, 0.6964, 0.9653], ["O", 0.2593, 0.0752, 0.8003], ["O", 0.1527, 0.8224, 0.9653], ["O", 0.5345, 0.2349, 0.9196], ["O", 0.8312, 0.3886, 0.8321], ["Si", 0.4213, 0.1047, 0.9408], ["O", 0.3758, 0.1831, 0.6424], ["O", 0.3282, 0.8453, 0.6958], ["Ge", 0.8417, 0.703, 0.8976], ["Ge", 0.0099, 0.4571, 0.8426], ["Si", 0.7138, 0.2232, 0.8224], ["O", 0.1966, 0.272, 0.8138], ["O", 0.3487, 0.8892, 0.8047], ["O", 0.0588, 0.3403, 0.917], ["O", 0.7469, 0.7761, 0.6853], ["N", 0.8041, 0.6601, 0.6419], ["O", 0.4898, 0.4998, 0.9662], ["Si", 0.2833, 0.8216, 0.7307], ["Si", 0.0234, 0.6671, 0.7623], ["Si", 0.6343, 0.0722, 0.6605], ["O", 0.858, 0.4245, 0.6991], ["O", 0.5033, 0.9877, 0.6372], ["O", 0.2402, 0.5435, 0.8794], ["Si", 0.1023, 0.214, 0.8439], ["O", 0.6321, 0.9583, 0.7637], ["Ge", 0.7968, 0.3694, 0.7354], ["N", 0.5635, 0.9279, 0.899], ["O", 0.671, 0.8229, 0.6359], ["O", 0.6325, 0.3535, 0.7475], ["O", 0.0065, 0.5463, 0.8753], ["O", 0.5762, 0.1655, 0.6785], ["N", 0.9571, 0.9958, 0.6454], ["Si", 0.3426, 0.4875, 0.953], ["O", 0.4931, 0.0288, 0.962], ["O", 0.2925, 0.9834, 0.921], ["O", 0.5128, 0.5047, 0.637], ["Si", 0.8578, 0.8871, 0.8436], ["O", 0.6091, 0.2601, 0.8025], ["O", 0.1641, 0.5826, 0.8212], ["O", 0.7936, 0.1636, 0.8009], ["O", 0.3321, 0.1592, 0.6988], ["O", 0.8679, 0.194, 0.9625], ["Si", 0.9177, 0.9555, 0.7432], ["O", 0.1688, 0.8111, 0.6428], ["Si", 0.6469, 0.4946, 0.6523], ["O", 0.9779, 0.2712, 0.6832], ["O", 0.4832, 0.8057, 0.8421], ["N", 0.7998, 0.1462, 0.6408], ["O", 0.7503, 0.9347, 0.8579], ["Si", 0.8065, 0.8195, 0.6524], ["Si", 0.2402, 0.927, 0.7863], ["O", 0.3373, 0.6785, 0.6408], ["O", 0.6826, 0.3779, 0.9636], ["O", 0.1142, 0.2854, 0.6386], ["Si", 0.2043, 0.3953, 0.8968], ["Si", 0.281, 0.2298, 0.7898], ["O", 0.8211, 0.7884, 0.7552], ["O", 0.5592, 0.6929, 0.7788], ["O", 0.2342, 0.2129, 0.755], ["O", 0.3596, 0.7539, 0.7517], ["Si", 0.1629, 0.8241, 0.9299], ["O", 0.3429, 0.4547, 0.9187], ["O", 0.0138, 0.0379, 0.8435], ["O", 0.4461, 0.36, 0.7883], ["O", 0.5645, 0.4018, 0.6817], ["O", 0.9849, 0.9809, 0.9643], ["O", 0.3427, 0.6359, 0.9638], ["O", 0.6321, 0.9568, 0.6832], ["O", 0.8582, 0.7506, 0.8605], ["Si", 0.7208, 0.7122, 0.7846], ["O", 0.8087, 0.2175, 0.7432], ["O", 0.7292, 0.5208, 0.9088], ["O", 0.9704, 0.4643, 0.6418], ["O", 0.0028, 0.4774, 0.9631], ["O", 0.709, 0.5563, 0.7895], ["Ge", 0.3069, 0.7606, 0.8319], ["O", 0.0577, 0.9718, 0.7264], ["Si", 0.4618, 0.2253, 0.675], ["Si", 0.6039, 0.9436, 0.8619], ["Si", 0.7898, 0.1023, 0.7686], ["O", 0.1995, 0.2754, 0.8743], ["O", 0.6323, 0.1003, 0.8479], ["Si", 0.8367, 0.8407, 0.9517], ["O", 0.1093, 0.7022, 0.7316], ["O", 0.9234, 0.0671, 0.7685], ["O", 0.8282, 0.9892, 0.7185], ["O", 0.1969, 0.6979, 0.9199], ["O", 0.3487, 0.1683, 0.9642], ["O", 0.5603, 0.7537, 0.7232], ["O", 0.0033, 0.29, 0.8463], ["Ge", 0.2449, 0.0864, 0.7319], ["Si", 0.9829, 0.4271, 0.677], ["N", 0.0713, 0.784, 0.788], ["Si", 0.6921, 0.3746, 0.9274], ["Si", 0.6855, 0.8673, 0.7024], ["N", 0.7922, 0.8241, 0.9154], ["O", 0.6729, 0.3701, 0.6363]]}, "structure_after_r2scan": {"lattice_angstrom": [[9.228, 5.328, 0.0], [-9.228, 5.328, 0.0], [0.0, 0.0, 45.391]], "sites_fractional": [["Si", 0.993, 0.4896, 0.6056], ["Si", 0.1651, 0.8262, 0.6066], ["Si", 0.9957, 0.0003, 0.606], ["Si", 0.158, 0.3239, 0.6036], ["Si", 0.332, 0.6662, 0.6047], ["Si", 0.3421, 0.1681, 0.6067], ["Si", 0.4982, 0.4994, 0.6018], ["Si", 0.6646, 0.8291, 0.6008], ["Si", 0.498, 0.9953, 0.6022], ["Si", 0.6656, 0.3372, 0.6013], ["Si", 0.8286, 0.6612, 0.6036], ["Si", 0.8214, 0.16, 0.6029], ["C", 0.1618, 0.6604, 0.5915], ["C", 0.3299, 0.9958, 0.5917], ["C", 0.1692, 0.1621, 0.592], ["C", 0.3275, 0.4962, 0.5915], ["C", 0.4975, 0.8293, 0.589], ["C", 0.497, 0.3317, 0.5887], ["C", 0.6652, 0.6634, 0.5877], ["C", 0.8321, 0.9991, 0.5888], ["C", 0.6609, 0.1662, 0.5892], ["C", 0.8357, 0.4999, 0.5893], ["C", 0.9989, 0.8321, 0.5929], ["C", 0.9937, 0.3274, 0.5898], ["Si", 0.1651, 0.6651, 0.5492], ["Si", 0.3318, 0.9993, 0.5492], ["Si", 0.1671, 0.1651, 0.5493], ["Si", 0.3316, 0.4993, 0.5488], ["Si", 0.4989, 0.832, 0.5479], ["Si", 0.4987, 0.3323, 0.5479], ["Si", 0.6666, 0.6659, 0.5474], ["Si", 0.8339, 0.0003, 0.548], ["Si", 0.6658, 0.1668, 0.5479], ["Si", 0.8345, 0.5007, 0.5481], ["Si", 0.9999, 0.8336, 0.5494], ["Si", 0.9986, 0.3326, 0.5484], ["C", 0.1667, 0.5, 0.5345], ["C", 0.3333, 0.8333, 0.5345], ["C", 0.1667, 1.0, 0.5345], ["C", 0.3333, 0.3333, 0.5345], ["C", 0.5, 0.6667, 0.5345], ["C", 0.5, 0.1667, 0.5345], ["C", 0.6667, 0.5, 0.5345], ["C", 0.8333, 0.8333, 0.5345], ["C", 0.6667, 1.0, 0.5345], ["C", 0.8333, 0.3333, 0.5345], ["C", 0.0, 0.6667, 0.5345], ["C", 0.0, 0.1667, 0.5345], ["Si", 0.1667, 0.5, 0.4928], ["Si", 0.3333, 0.8333, 0.4928], ["Si", 0.1667, 1.0, 0.4928], ["Si", 0.3333, 0.3333, 0.4928], ["Si", 0.5, 0.6667, 0.4928], ["Si", 0.5, 0.1667, 0.4928], ["Si", 0.6667, 0.5, 0.4928], ["Si", 0.8333, 0.8333, 0.4928], ["Si", 0.6667, 1.0, 0.4928], ["Si", 0.8333, 0.3333, 0.4928], ["Si", 0.0, 0.6667, 0.4928], ["Si", 0.0, 0.1667, 0.4928], ["C", 0.1667, 0.6667, 0.4789], ["C", 0.3333, 0.0, 0.4789], ["C", 0.1667, 0.1667, 0.4789], ["C", 0.3333, 0.5, 0.4789], ["C", 0.5, 0.8333, 0.4789], ["C", 0.5, 0.3333, 0.4789], ["C", 0.6667, 0.6667, 0.4789], ["C", 0.8333, 0.0, 0.4789], ["C", 0.6667, 0.1667, 0.4789], ["C", 0.8333, 0.5, 0.4789], ["C", 0.0, 0.8333, 0.4789], ["C", 0.0, 0.3333, 0.4789], ["Si", 0.1667, 0.6667, 0.4373], ["Si", 0.3333, 0.0, 0.4373], ["Si", 0.1667, 0.1667, 0.4373], ["Si", 0.3333, 0.5, 0.4373], ["Si", 0.5, 0.8333, 0.4373], ["Si", 0.5, 0.3333, 0.4373], ["Si", 0.6667, 0.6667, 0.4373], ["Si", 0.8333, 0.0, 0.4373], ["Si", 0.6667, 0.1667, 0.4373], ["Si", 0.8333, 0.5, 0.4373], ["Si", 0.0, 0.8333, 0.4373], ["Si", 0.0, 0.3333, 0.4373], ["C", 1.0, 0.5, 0.4236], ["C", 0.1667, 0.8333, 0.4236], ["C", 0.0, 0.0, 0.4236], ["C", 0.1667, 0.3333, 0.4236], ["C", 0.3333, 0.6667, 0.4236], ["C", 0.3333, 0.1667, 0.4236], ["C", 0.5, 0.5, 0.4236], ["C", 0.6667, 0.8333, 0.4236], ["C", 0.5, 1.0, 0.4236], ["C", 0.6667, 0.3333, 0.4236], ["C", 0.8333, 0.6667, 0.4236], ["C", 0.8333, 0.1667, 0.4236], ["Si", 1.0, 0.5, 0.3819], ["Si", 0.1667, 0.8333, 0.3819], ["Si", 0.0, 0.0, 0.3819], ["Si", 0.1667, 0.3333, 0.3819], ["Si", 0.3333, 0.6667, 0.3819], ["Si", 0.3333, 0.1667, 0.3819], ["Si", 0.5, 0.5, 0.3819], ["Si", 0.6667, 0.8333, 0.3819], ["Si", 0.5, 1.0, 0.3819], ["Si", 0.6667, 0.3333, 0.3819], ["Si", 0.8333, 0.6667, 0.3819], ["Si", 0.8333, 0.1667, 0.3819], ["C", 0.1667, 0.6667, 0.368], ["C", 0.3333, 0.0, 0.368], ["C", 0.1667, 0.1667, 0.368], ["C", 0.3333, 0.5, 0.368], ["C", 0.5, 0.8333, 0.368], ["C", 0.5, 0.3333, 0.368], ["C", 0.6667, 0.6667, 0.368], ["C", 0.8333, 0.0, 0.368], ["C", 0.6667, 0.1667, 0.368], ["C", 0.8333, 0.5, 0.368], ["C", 0.0, 0.8333, 0.368], ["C", 0.0, 0.3333, 0.368], ["H", 0.1667, 0.6667, 0.3444], ["H", 0.3333, 0.0, 0.3444], ["H", 0.1667, 0.1667, 0.3444], ["H", 0.3333, 0.5, 0.3444], ["H", 0.5, 0.8333, 0.3444], ["H", 0.5, 0.3333, 0.3444], ["H", 0.6667, 0.6667, 0.3444], ["H", 0.8333, 0.0, 0.3444], ["H", 0.6667, 0.1667, 0.3444], ["H", 0.8333, 0.5, 0.3444], ["H", 0.0, 0.8333, 0.3444], ["H", 0.0, 0.3333, 0.3444], ["Si", 0.0032, 0.4984, 0.9992], ["Si", 0.166, 0.8326, 0.0006], ["Si", 0.0008, 0.9998, 0.0005], ["Si", 0.1716, 0.3358, 0.0024], ["Si", 0.3356, 0.6642, 0.9998], ["Si", 0.3364, 0.1682, 0.9999], ["Si", 0.5031, 0.502, 0.0023], ["Si", 0.6647, 0.8394, 0.9993], ["Si", 0.4995, 0.0079, 0.9981], ["Si", 0.6716, 0.343, 0.9989], ["Si", 0.8351, 0.6718, 0.0011], ["Si", 0.8412, 0.1725, 0.9988], ["C", 0.1687, 0.666, 0.0128], ["C", 0.3331, 0.0007, 0.0137], ["C", 0.1683, 0.1662, 0.0133], ["C", 0.3367, 0.5021, 0.016], ["C", 0.4985, 0.8382, 0.0119], ["C", 0.5028, 0.3345, 0.014], ["C", 0.6675, 0.6714, 0.0142], ["C", 0.8347, 0.0036, 0.0135], ["C", 0.6709, 0.1718, 0.0115], ["C", 0.8384, 0.5048, 0.0131], ["C", 0.0024, 0.8352, 0.0148], ["C", 0.0036, 0.335, 0.0145], ["Si", 0.1669, 0.666, 0.055], ["Si", 0.3334, 0.0001, 0.0552], ["Si", 0.1668, 0.166, 0.0553], ["Si", 0.3338, 0.5007, 0.0564], ["Si", 0.4996, 0.8344, 0.0547], ["Si", 0.5006, 0.3333, 0.0554], ["Si", 0.6668, 0.6679, 0.0555], ["Si", 0.8335, 0.0008, 0.0551], ["Si", 0.6674, 0.1677, 0.0544], ["Si", 0.8345, 0.501, 0.0551], ["Si", 0.0004, 0.8338, 0.0558], ["Si", 0.0002, 0.3335, 0.0556], ["C", 0.1667, 0.5, 0.0692], ["C", 0.3333, 0.8333, 0.0692], ["C", 0.1667, 1.0, 0.0692], ["C", 0.3333, 0.3333, 0.0692], ["C", 0.5, 0.6667, 0.0692], ["C", 0.5, 0.1667, 0.0692], ["C", 0.6667, 0.5, 0.0692], ["C", 0.8333, 0.8333, 0.0692], ["C", 0.6667, 1.0, 0.0692], ["C", 0.8333, 0.3333, 0.0692], ["C", 0.0, 0.6667, 0.0692], ["C", 0.0, 0.1667, 0.0692], ["Si", 0.1667, 0.5, 0.1109], ["Si", 0.3333, 0.8333, 0.1109], ["Si", 0.1667, 1.0, 0.1109], ["Si", 0.3333, 0.3333, 0.1109], ["Si", 0.5, 0.6667, 0.1109], ["Si", 0.5, 0.1667, 0.1109], ["Si", 0.6667, 0.5, 0.1109], ["Si", 0.8333, 0.8333, 0.1109], ["Si", 0.6667, 1.0, 0.1109], ["Si", 0.8333, 0.3333, 0.1109], ["Si", 0.0, 0.6667, 0.1109], ["Si", 0.0, 0.1667, 0.1109], ["C", 0.1667, 0.6667, 0.1248], ["C", 0.3333, 0.0, 0.1248], ["C", 0.1667, 0.1667, 0.1248], ["C", 0.3333, 0.5, 0.1248], ["C", 0.5, 0.8333, 0.1248], ["C", 0.5, 0.3333, 0.1248], ["C", 0.6667, 0.6667, 0.1248], ["C", 0.8333, 0.0, 0.1248], ["C", 0.6667, 0.1667, 0.1248], ["C", 0.8333, 0.5, 0.1248], ["C", 0.0, 0.8333, 0.1248], ["C", 0.0, 0.3333, 0.1248], ["Si", 0.1667, 0.6667, 0.1664], ["Si", 0.3333, 0.0, 0.1664], ["Si", 0.1667, 0.1667, 0.1664], ["Si", 0.3333, 0.5, 0.1664], ["Si", 0.5, 0.8333, 0.1664], ["Si", 0.5, 0.3333, 0.1664], ["Si", 0.6667, 0.6667, 0.1664], ["Si", 0.8333, 0.0, 0.1664], ["Si", 0.6667, 0.1667, 0.1664], ["Si", 0.8333, 0.5, 0.1664], ["Si", 0.0, 0.8333, 0.1664], ["Si", 0.0, 0.3333, 0.1664], ["C", 1.0, 0.5, 0.1802], ["C", 0.1667, 0.8333, 0.1802], ["C", 0.0, 0.0, 0.1802], ["C", 0.1667, 0.3333, 0.1802], ["C", 0.3333, 0.6667, 0.1802], ["C", 0.3333, 0.1667, 0.1802], ["C", 0.5, 0.5, 0.1802], ["C", 0.6667, 0.8333, 0.1802], ["C", 0.5, 1.0, 0.1802], ["C", 0.6667, 0.3333, 0.1802], ["C", 0.8333, 0.6667, 0.1802], ["C", 0.8333, 0.1667, 0.1802], ["Si", 1.0, 0.5, 0.2219], ["Si", 0.1667, 0.8333, 0.2219], ["Si", 0.0, 0.0, 0.2219], ["Si", 0.1667, 0.3333, 0.2219], ["Si", 0.3333, 0.6667, 0.2219], ["Si", 0.3333, 0.1667, 0.2219], ["Si", 0.5, 0.5, 0.2219], ["Si", 0.6667, 0.8333, 0.2219], ["Si", 0.5, 1.0, 0.2219], ["Si", 0.6667, 0.3333, 0.2219], ["Si", 0.8333, 0.6667, 0.2219], ["Si", 0.8333, 0.1667, 0.2219], ["C", 0.1667, 0.6667, 0.2358], ["C", 0.3333, 0.0, 0.2358], ["C", 0.1667, 0.1667, 0.2358], ["C", 0.3333, 0.5, 0.2358], ["C", 0.5, 0.8333, 0.2358], ["C", 0.5, 0.3333, 0.2358], ["C", 0.6667, 0.6667, 0.2358], ["C", 0.8333, 0.0, 0.2358], ["C", 0.6667, 0.1667, 0.2358], ["C", 0.8333, 0.5, 0.2358], ["C", 0.0, 0.8333, 0.2358], ["C", 0.0, 0.3333, 0.2358], ["H", 0.1667, 0.6667, 0.2594], ["H", 0.3333, 0.0, 0.2594], ["H", 0.1667, 0.1667, 0.2594], ["H", 0.3333, 0.5, 0.2594], ["H", 0.5, 0.8333, 0.2594], ["H", 0.5, 0.3333, 0.2594], ["H", 0.6667, 0.6667, 0.2594], ["H", 0.8333, 0.0, 0.2594], ["H", 0.6667, 0.1667, 0.2594], ["H", 0.8333, 0.5, 0.2594], ["H", 0.0, 0.8333, 0.2594], ["H", 0.0, 0.3333, 0.2594], ["O", 0.1959, 0.3509, 0.9667], ["O", 0.0159, 0.783, 0.9134], ["Si", 0.9427, 0.336, 0.9408], ["Ge", 0.2458, 0.7294, 0.6656], ["O", 0.8038, 0.8229, 0.8113], ["N", 0.3148, 0.9745, 0.7496], ["Si", 0.5309, 0.7892, 0.7561], ["O", 0.9173, 0.4985, 0.7628], ["Si", 0.176, 0.6488, 0.8859], ["Si", 0.9667, 0.1676, 0.655], ["Ge", 0.6458, 0.8644, 0.922], ["O", 0.2479, 0.7909, 0.8651], ["Si", 0.6101, 0.3839, 0.7825], ["O", 0.1428, 0.5673, 0.685], ["O", 0.8172, 0.3337, 0.9206], ["N", 0.6846, 0.8537, 0.9615], ["O", 0.8321, 0.6945, 0.9653], ["O", 0.2658, 0.0752, 0.8007], ["O", 0.1535, 0.8214, 0.9651], ["O", 0.5346, 0.2335, 0.9196], ["O", 0.835, 0.3873, 0.8321], ["Si", 0.421, 0.1034, 0.9408], ["O", 0.3787, 0.1835, 0.6426], ["O", 0.333, 0.8459, 0.6958], ["Ge", 0.8423, 0.7019, 0.8977], ["Ge", 0.0139, 0.4569, 0.8423], ["Si", 0.7176, 0.2218, 0.8224], ["O", 0.2014, 0.2711, 0.8142], ["O", 0.3562, 0.8899, 0.805], ["O", 0.0593, 0.3395, 0.9172], ["O", 0.7522, 0.7774, 0.6857], ["N", 0.8064, 0.6596, 0.6422], ["O", 0.4895, 0.4991, 0.9662], ["Si", 0.2901, 0.8229, 0.7308], ["Si", 0.0334, 0.6663, 0.7631], ["Si", 0.6393, 0.074, 0.6609], ["O", 0.8641, 0.4251, 0.6995], ["O", 0.5077, 0.9893, 0.6378], ["O", 0.2419, 0.542, 0.8794], ["Si", 0.1056, 0.2131, 0.8442], ["O", 0.6375, 0.9581, 0.7639], ["Ge", 0.804, 0.3701, 0.7359], ["N", 0.5642, 0.928, 0.8989], ["O", 0.6745, 0.8225, 0.6363], ["O", 0.6395, 0.3544, 0.7478], ["O", 0.0093, 0.546, 0.8749], ["O", 0.5806, 0.1671, 0.6789], ["N", 0.9596, 0.9965, 0.6454], ["Si", 0.3428, 0.4875, 0.9532], ["O", 0.4925, 0.028, 0.962], ["O", 0.2931, 0.9821, 0.9208], ["O", 0.5147, 0.504, 0.6374], ["Si", 0.861, 0.8864, 0.8438], ["O", 0.6138, 0.2596, 0.8026], ["O", 0.1685, 0.5816, 0.8211], ["O", 0.7982, 0.1626, 0.8011], ["O", 0.3367, 0.1595, 0.6992], ["O", 0.8684, 0.1934, 0.9627], ["Si", 0.9233, 0.9552, 0.7435], ["O", 0.1693, 0.8106, 0.6431], ["Si", 0.6493, 0.4948, 0.6525], ["O", 0.984, 0.2725, 0.6833], ["O", 0.4867, 0.8036, 0.8421], ["N", 0.8037, 0.1475, 0.6411], ["O", 0.7532, 0.9334, 0.858], ["Si", 0.8105, 0.8196, 0.6526], ["Si", 0.2478, 0.9275, 0.7866], ["O", 0.3392, 0.6788, 0.6408], ["O", 0.6823, 0.376, 0.9637], ["O", 0.1176, 0.2861, 0.6385], ["Si", 0.205, 0.3942, 0.8971], ["Si", 0.2865, 0.2293, 0.7902], ["O", 0.8266, 0.7881, 0.7554], ["O", 0.5646, 0.6927, 0.7789], ["O", 0.24, 0.2128, 0.7555], ["O", 0.3657, 0.7543, 0.7518], ["Si", 0.1641, 0.8229, 0.9298], ["O", 0.3436, 0.455, 0.9189], ["O", 0.017, 0.0371, 0.8439], ["O", 0.4514, 0.3598, 0.7887], ["O", 0.5679, 0.4025, 0.6819], ["O", 0.9835, 0.9788, 0.9643], ["O", 0.3428, 0.6355, 0.964], ["O", 0.638, 0.9588, 0.6836], ["O", 0.8607, 0.7496, 0.8607], ["Si", 0.7259, 0.7118, 0.7848], ["O", 0.8151, 0.2176, 0.7434], ["O", 0.7294, 0.5194, 0.909], ["O", 0.9739, 0.4649, 0.6419], ["O", 0.0027, 0.4766, 0.9632], ["O", 0.7141, 0.556, 0.7898], ["Ge", 0.3111, 0.7595, 0.8318], ["O", 0.0639, 0.9724, 0.7268], ["Si", 0.4655, 0.226, 0.6751], ["Si", 0.6065, 0.942, 0.8619], ["Si", 0.7952, 0.1018, 0.7689], ["O", 0.2012, 0.2739, 0.8748], ["O", 0.6354, 0.0987, 0.8478], ["Si", 0.8359, 0.8386, 0.9518], ["O", 0.1164, 0.7032, 0.7321], ["O", 0.9283, 0.066, 0.7689], ["O", 0.8345, 0.9901, 0.7189], ["O", 0.1982, 0.6969, 0.9197], ["O", 0.3476, 0.1666, 0.964], ["O", 0.5663, 0.7548, 0.7234], ["O", 0.007, 0.2898, 0.8463], ["Ge", 0.2514, 0.0868, 0.7324], ["Si", 0.9879, 0.4278, 0.677], ["N", 0.0798, 0.7839, 0.7887], ["Si", 0.692, 0.3729, 0.9276], ["Si", 0.6915, 0.869, 0.7027], ["N", 0.7916, 0.8215, 0.9156], ["O", 0.6743, 0.3699, 0.6365]]}, "definitions": "The barrier for holes is the channel's valence edge less the insulator's, and that for electrons is the insulator's conduction edge less the channel's. By our own rule, the glass's valence edge passes over one filled level for every 20 anions, which in oxides usually puts it 0.2 to 0.7 eV under the highest, and with nitrogen can put it further. Its conduction edge passes over up to as many empty levels that are spread over fewer than ten atoms.", "run_times": ["r²SCAN and HSE06 on the channel's crystal (8 atoms): 8 s on 16 vCPUs (Intel Xeon).", "melt, quench and vibrations of the glass with PET-MAD, 6 runs (116 atoms): 2,434 to 2,591 s each on 4 vCPUs (AMD EPYC).", "r²SCAN relaxation of the glass in the DFT code, with no result: 590 s on 16 vCPUs (AMD EPYC).", "r²SCAN relaxation of the glass in the DFT code, 5 runs (116 atoms): 191 to 899 s each on 16 vCPUs (AMD EPYC).", "levels of the glass in the DFT code, once with HSE06 and twice with dielectric-dependent PBE0, 5 runs (116 atoms): 229 to 777 s each on 16 vCPUs (AMD EPYC, Intel Xeon).", "melt and quench of the insulator on the channel with PET-MAD, 10 runs (281 atoms): 717 to 2,177 s each on 16 vCPUs (AMD EPYC, Intel Xeon).", "r²SCAN relaxation of the stack in the DFT code, 10 runs (377 atoms): 164 to 499 s each on 16 vCPUs (AMD EPYC, Intel Xeon)."]}